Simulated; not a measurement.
{"formula": "Th2Au3Ga", "space_group": "Pmm2", "property": "Mössbauer parameters", "of": {"nucleus": "197Au"}, "method": {"name": "r²SCAN", "program": "dft", "known_error": "Those of linear gold(I) were 11 to 38% too small, and those of square-planar gold(III) up to 1.9 mm/s off, most of all where the measured one is near zero. These runs use the DFT code's usual PAW data, as the ground state did."}, "notes": ["The hyperfine field rests on the calculated magnetic order, leaves out its orbital and dipolar parts, which can be as large, and isn't given as a value. It has hardly been tested at this nucleus, and may be several times off.", "Spin–orbit coupling is left out, which can move the gradients at and beside Th and Au. In our tests it moved some heavy elements' by next to nothing, and Bi's in Bi₂Se₃ by over half.", "The gradients are those of the magnetic state, whose order, uneven filling of the orbitals or slight distortion can give a site a gradient or an asymmetry that the structure's symmetry forbids.", "The line was fitted to shifts from −1.47 to +2.45 mm/s, so one outside that range may be further off."], "caution": "The crystal's structure or ground state is in some doubt; see the notes after the results.", "structure": {"cell": {"a": 3.587, "b": 4.666, "c": 8.124}, "sites": [["Th", "1a", 0, 0, 0], ["Th", "1b", 0, 0.5, 0.4877], ["Au", "1c", 0.5, 0, 0.3322], ["Au", "1c", 0.5, 0, 0.674], ["Au", "1d", 0.5, 0.5, 0.1466], ["Ga", "1d", 0.5, 0.5, 0.8224]], "relaxed_in": "r²SCAN", "starting_structure": "a calculated one from the Alexandria database"}, "values": {"sites": {"Au1": {"isomer_shift_mm_per_s": null, "quadrupole_splitting_mm_per_s": 4.93, "Vzz_1e21_V_per_m2": 46.4, "asymmetry": 0.05, "Vzz_axis": "along a", "contact_hyperfine_field_T": null}, "Au2": {"isomer_shift_mm_per_s": null, "quadrupole_splitting_mm_per_s": 4.16, "Vzz_1e21_V_per_m2": 39.2, "asymmetry": 0.05, "Vzz_axis": "along a", "contact_hyperfine_field_T": null}, "Au3": {"isomer_shift_mm_per_s": null, "quadrupole_splitting_mm_per_s": 4.45, "Vzz_1e21_V_per_m2": 41.9, "asymmetry": 0.02, "Vzz_axis": "along a", "contact_hyperfine_field_T": null}}}, "ground_state": {"method": "r²SCAN", "program": "dft", "energy_above_hull_meV_per_atom": 9, "magnetic_order": "ferromagnetic"}, "notes_on_the_results": {"notes": ["The parameters are for atoms at rest. Velocities are for the γ ray of 77.3 keV. The splitting has the sign of eQVzz, for the ground level's tabulated quadrupole moment Q of +547 mb (Stone, IAEA, INDC(NDS)-0833, 2021). A site's number counts its element's sites in the structure's order.", "At Au1 the isomer shift comes out as +5.26 mm/s.", "At Au1 the calculation gives a contact hyperfine field of −2.7 T, counted as positive along the crystal's net spin moment.", "At Au2 the isomer shift comes out as +4.71 mm/s.", "At Au2 the calculation gives a contact hyperfine field of −6.9 T, counted as positive along the crystal's net spin moment.", "At Au3 the isomer shift comes out as +5.20 mm/s.", "At Au3 the calculation gives a contact hyperfine field of −7.2 T, counted as positive along the crystal's net spin moment.", "By Löwdin's projections in the DFT code, Au1's d orbitals hold 9.53 electrons, and dxy + dx²−y² − (dxz + dyz)/2 − dz² is −0.03, with z along the axis of Vzz; Au2's d orbitals hold 9.52 electrons, and dxy + dx²−y² − (dxz + dyz)/2 − dz² is −0.07, with z along the axis of Vzz; Au3's d orbitals hold 9.51 electrons, and dxy + dx²−y² − (dxz + dyz)/2 − dz² is −0.04, with z along the axis of Vzz. These counts move charge from anions to cations, so they compare only between sites with like neighbours, and to about 0.03 electron. A positive imbalance makes Vzz more positive, but uneven p orbitals, which aren't counted, often outweigh it.", "The isomer shift is against a source in Pt, from the density at the nucleus by a straight line that is fitted to the measured shifts of 12 sites. It misses those by nearly a fifth of their range, so the shift isn't given as a value.", "The remaining notes are on the crystal's structure and ground state.", "DFT often gives a metal weak moments that the real one lacks, so this one's may not be real."]}, "run_times": {"this_property": ["r²SCAN single point with electric field gradients (6 atoms, 2,912 k-points, spin-polarised): 3.0 min on 16 vCPUs (Intel Xeon).", "r²SCAN single point with electric field gradients on a coarser k-mesh as a check (6 atoms, 1,404 k-points, spin-polarised): 8.1 min on 4 vCPUs (Intel Xeon).", "r²SCAN single point (6 atoms, 660 k-points, spin-polarised): 3.5 min on 4 vCPUs (Intel Xeon).", "Together these used 95 vCPU-minutes."]}}